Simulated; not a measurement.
{"formula": "Ca2Mg", "space_group": "I4/mmm", "property": "electric field gradients and quadrupole couplings", "method": {"name": "r²SCAN", "program": "dft", "known_error": "In our tests on 74 crystals, 83 quadrupole couplings of various elements lay typically 10% from the measured ones, and within 25% four times in five, though small ones can be far off."}, "notes": ["The gradients are for atoms at rest. Vzz is the tensor's principal value of largest size. A coupling is the size of eQVzz/h, for the isotope's tabulated quadrupole moment Q (Stone, IAEA, INDC(NDS)-0833, 2021)."], "caution": "Some of these results are doubtful; see the notes after them.", "values": {"sites": {"Ca": {"Vzz_1e21_V_per_m2": -0.11, "asymmetry": 0.0, "isotope": "43Ca", "quadrupole_coupling_size_MHz": 0.11, "highest_NQR_line_MHz": 0.023}, "Mg": {"Vzz_1e21_V_per_m2": 0.09, "asymmetry": 0.0, "Vzz_axis": "along c", "isotope": "25Mg", "quadrupole_coupling_size_MHz": 0.441, "highest_NQR_line_MHz": 0.132}}}, "structure": {"cell": {"a": 3.96, "c": 13.546}, "sites": [["Ca", "4e", 0, 0, 0.3529], ["Mg", "2a", 0, 0, 0]], "relaxed_in": "r²SCAN", "starting_structure": "a calculated one from the Materials Project"}, "ground_state": {"method": "r²SCAN", "program": "dft", "energy_above_hull_meV_per_atom": 17, "magnetic_order": "none"}, "notes_on_the_results": {"notes": ["At Ca, a coarser mesh of k-points may change the gradient by up to a quarter, or by 0.04 × 10²¹ V/m² where it is small.", "The remaining notes are on the crystal's structure and ground state.", "The crystal's relaxation began in space group C2/m with 6 atoms in the primitive cell, and ended within 0.03 Å of the higher symmetry of space group I4/mmm."]}, "run_times": {"this_property": ["r²SCAN single point with electric field gradients (3 atoms, 9,600 k-points): 17 s on 16 vCPUs (Intel Xeon).", "r²SCAN single point with electric field gradients (3 atoms, 3,888 k-points): 24 s on 4 vCPUs (Intel Xeon).", "Together these used 6.1 vCPU-minutes."]}}